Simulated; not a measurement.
{"formula": "ZnSiO3", "space_group": "R-3", "property": "dielectric response", "method": {"name": "r²SCAN perturbation theory, at 0 K", "program": "dft", "known_error": "In our tests against measurements, in r²SCAN, electronic permittivities of main-group and closed-shell compounds were typically 4% too high (65 crystals), and static ones under 20 were 4% off (85, mostly measured at room temperature)."}, "notes": ["The indices and the reflectance, at normal incidence, hold well below the gap and above the vibrations, and the polarisability is by Clausius and Mossotti's relation. A single permittivity is a mean over directions, and the single index and the reflectance follow from the mean electronic permittivity. The principal indices are listed lowest first, and the birefringence is their spread.", "Tensors have x along a and y in the plane of a and b, and a Born tensor is that of the atom at its site's listed position, with a row for each direction of the field.", "The listed frequencies are harmonic, at Γ and transverse, with each degenerate set given once. Stability away from Γ wasn't calculated.", "The remaining notes are on the crystal's structure and ground state.", "The gap in r²SCAN is typically 20 to 30% too narrow, by our tests."], "structure": {"cell": {"a": 4.748, "c": 13.774}, "sites": [["Zn", "6c", 0, 0, 0.132], ["Si", "6c", 0, 0, 0.3397], ["O", "18f", 0.0091, 0.3816, 0.9281]], "relaxed_in": "r²SCAN", "starting_structure": "a calculated one from the Open Quantum Materials Database"}, "values": {"static_permittivity": 12.5, "electronic_permittivity": 3.54, "ionic_permittivity": 8.92, "refractive_index": 1.88, "principal_refractive_indices": [1.873, 1.873, 1.898], "birefringence": 0.025, "reflectance_below_the_gap": 0.094, "electronic_polarisability_Å3_per_formula_unit": 4.9, "static_permittivity_tensor": [[10.6, 0, 0], [0, 10.6, 0], [0, 0, 16.1]], "electronic_permittivity_tensor": [[3.51, 0, 0], [0, 3.51, 0], [0, 0, 3.6]], "born_charges_e": [{"site": "Zn", "mean": 2.35, "tensor": [[2.28, 0.03, 0], [-0.03, 2.28, 0], [0, 0, 2.49]]}, {"site": "Si", "mean": 3.78, "tensor": [[3.92, -0.07, 0], [0.07, 3.92, 0], [0, 0, 3.49]]}, {"site": "O", "mean": -2.04, "tensor": [[-2.17, -0.19, 0.3], [-0.22, -1.96, -0.23], [0.35, -0.23, -1.99]]}], "infrared_active_frequencies_cm-1": [191, 233, 423, 511, 578, 635, 707, 733], "permittivity_that_each_adds": [3.47, 1.67, 0.37, 0.02, 2.66, 0.04, 0.56, 0.13], "other_optical_frequencies_cm-1": [147, 199, 348, 383, 484, 489, 600, 674, 792, 794], "highest_polar_longitudinal_frequency_cm-1": 918}, "measured": ["Measured on ZnSiO3 (amorphous): refractive index 1.65 (at 589 nm)."], "ground_state": {"method": "r²SCAN", "program": "dft", "energy_above_hull_meV_per_atom": 115, "magnetic_order": "none"}, "notes_on_the_results": {"notes": ["Of the 8.92 that the ions add to the mean permittivity, 3.47 comes from the vibration at 191 cm⁻¹ (kinetic energy 49% Zn and 46% O), 2.66 from that at 578 cm⁻¹ (52% O and 47% Si) and 1.67 from that at 233 cm⁻¹ (51% Zn, 32% O and 17% Si). The polar vibrations' mean frequency, weighted by what each adds and taken over inverse squares, is 254 cm⁻¹.", "The lowest optical vibration's kinetic energy is 98% Zn, and the highest one's 99% O.", "The structure's symmetry forbids piezoelectricity.", "The remaining notes are on the crystal's structure and ground state.", "Another structure of this formula, a measured one (COD 2106565) in space group C2/c, lies 88 meV per atom below the crystal."]}, "run_times": {"this_property": ["r²SCAN DFPT Γ-point phonons, permittivity and Born charges with their ground state (10 atoms, 100 k-points, further k-points of its own for the field's response): 17 s on 16 vCPUs (AMD EPYC)."]}}